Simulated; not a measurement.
{"reaction": "[Ga(NCO)3]2 → 2 Ga(NCO)3", "what": "Splitting the dimer of tris(isocyanato)gallium, in the gas", "ligands": {"NCO": "isocyanato"}, "about": "Each species is calculated as one uncharged molecule in vacuum, in its lowest form found, whatever its form in a real solid, liquid or vapour. Molecules are chosen to fill series, and some have never been made.", "series": ["Splitting the dimer of M(NCO)3, in the gas", "Splitting the dimer of GaZ3, in the gas"], "method": {"program": "The DFT code, in Gaussian basis sets, with all electrons and scalar relativity (X2C).", "structures": "Shapes, conformers and spins were searched with the learned potential OrbMol-v2. The lowest few of each spin were then relaxed in PBE0-D3(BJ), which also gave the harmonic vibrations. That used x2c-TZVPPall on C and H, and the energies' basis on other atoms.", "energies": "Single points on those structures, each with a search for lower electronic states, in x2c-TZVPPall (quadruple zeta from K on) with added diffuse functions, and with no counterpoise correction. Open shells are unrestricted, and so is a singlet where that lowers it. Each species has the spin that is lowest in ωB97M-V, which is the main method. ωB97M(2) is a double hybrid.", "CCSD(T)": "On restricted Hartree–Fock orbitals, in x2c-TZVPPall, plus MP2's change on going to x2c-QZVPPall with added diffuse functions. Hf to Hg instead have cc-pwCVTZ-PP and cc-pwCVQZ-PP, with core potentials. The valence is correlated, with any shells just under it, and the rest is frozen. It isn't extrapolated to a complete basis.", "thermal_terms": "An ideal gas at 1 bar, of rigid rotors with PBE0-D3(BJ)'s unscaled harmonic vibrations. The entropy of modes under about 100 cm⁻¹ is damped by Grimme's formula. Only one conformer counts, so entropies and free energies of floppy molecules are rough. All the methods share these terms, and the spin–orbit shift.", "charges_and_bond_orders": "Intrinsic charges and spin populations come from the DFT code's own form of intrinsic atomic orbitals, and bond orders are Wiberg–Mayer indices in similar orbitals.", "spin_orbit_coupling": "Only degenerate radicals' first-order lowering is counted, from their PBE0 orbitals, or for a free atom from the DFT code's built-in PBE atom."}, "check_against_measurements": "This reaction counts as unchecked, as the check had too few cases like it. On 20 measured enthalpies of splitting dimers (halides of Li, Na, K, Al, Ga, In, Sn and Fe, and Al2Me6), ωB97M-V is off by a mean of 5 kJ/mol (3.1%), and passes the marks that were set beforehand.", "check_of_the_search": "Of 139 random reactions that were searched again, with 2.5 times the effort and other random starts, 0 of 263 species and 2 of 32 saddles came out over 4 kJ/mol lower. The largest fall in a barrier was 41 kJ/mol (13%). The reaction enthalpies moved by a mean of 0.1 kJ/mol (0.04%). That leaves out 1 whose repeat hadn't ended.", "products_less_reactants": {"enthalpy_at_298_K_kJ_per_mol": {"ωB97M-V": 151.4, "PBE0-D3(BJ)": 149.8, "r²SCAN-D4": 154.2, "ωB97M(2)": 158.7, "CCSD(T)": 160.3}, "agreement": "The 5 values agree on its sign. They span 10 kJ/mol, or 7% of ωB97M-V's.", "its_parts_kJ_per_mol": {"ωB97M-V electronic energy": 156.8, "spin–orbit shift": 0.0, "PBE0-D3(BJ) zero-point energy": -4.3, "heating to 298 K": -1.0}, "PBE0-D3(BJ)_entropy_at_298_K_J_per_mol_K": 177, "ωB97M-V_Gibbs_energy_at_1_bar_kJ_per_mol": {"298 K": 99, "500 K": 61, "700 K": 24}, "D3(BJ)_dispersion's_part_of_PBE0's_value_kJ_per_mol": 20.8}, "ceilings_on_the_rate": {"method": "A rough ceiling, as no path was searched: the equilibrium constant, times the rate at which the two products would rejoin if every collision of hard spheres 5 Å across did so, and at most kT/h. A barrier to rejoining, a change of spin or the need to line up makes the real rate lower, perhaps by powers of ten. It's the forward rate alone, in the high-pressure limit, so a small molecule at a reactor's pressure can be far slower, and a surface far faster. The rates aren't checked against measurements, and an error of 10 kJ/mol changes one 8-fold at 300 °C. The methods share their entropies, whose error can be tenfold too, and isn't in the spread.", "200 °C": {"log10_of_the_rate_per_s": {"ωB97M-V": 2.0, "PBE0-D3(BJ)": 2.2, "r²SCAN-D4": 1.7, "ωB97M(2)": 1.2, "CCSD(T)": 1.0}, "spread_across_methods_in_powers_of_ten": 1.2, "in_ωB97M-V": {"set_by": "the products' parting", "ΔH_kJ_per_mol": 149, "log10_of_the_prefactor_of_exp(−ΔH/RT)_per_s": 18.4}}, "300 °C": {"log10_of_the_rate_per_s": {"ωB97M-V": 4.9, "PBE0-D3(BJ)": 5.1, "r²SCAN-D4": 4.7, "ωB97M(2)": 4.3, "CCSD(T)": 4.1}, "spread_across_methods_in_powers_of_ten": 1.0, "in_ωB97M-V": {"set_by": "the products' parting", "ΔH_kJ_per_mol": 147, "log10_of_the_prefactor_of_exp(−ΔH/RT)_per_s": 18.3}}, "400 °C": {"log10_of_the_rate_per_s": {"ωB97M-V": 7.0, "PBE0-D3(BJ)": 7.1, "r²SCAN-D4": 6.7, "ωB97M(2)": 6.4, "CCSD(T)": 6.3}, "spread_across_methods_in_powers_of_ten": 0.8, "in_ωB97M-V": {"set_by": "the products' parting", "ΔH_kJ_per_mol": 146, "log10_of_the_prefactor_of_exp(−ΔH/RT)_per_s": 18.2}}}, "species": [{"species": "[Ga(NCO)3]2", "name": "tris(isocyanato)gallium dimer", "formula": "C6Ga2N6O6", "spin": "singlet", "starts_relaxed": {"by the learned potential": 72, "by DFT, until clearly higher": 3}, "in_PBE0-D3(BJ)": {"bonds_to_the_centre": [{"ligand": "NCO", "count": 4, "distances_Å": {"Ga–N": 1.808}, "bond_order": 0.8, "relaxed_force_constant_N_per_m": 326, "ligand's_intrinsic_charge_e": -0.43}, {"ligand": "NCO", "count": 2, "binds": "bridging", "distances_Å": {"Ga–N": [1.98, 1.987]}, "sum_of_those_bonds'_orders": 0.94, "ligand's_intrinsic_charge_e": -0.32}], "angles_degrees": {"N–Ga–N": [82, 111, 113, 121]}, "distance_between_the_centres_Å": 2.979, "bond_order_between_the_centres": 0.04, "centre's_charge_e": {"intrinsic": 1.17, "Bader": 1.89}, "dipole_moment_D": 0.84, "highest_filled_level_eV": -9.05, "orbital_gap_eV": 6.76, "zero_point_energy_kJ_per_mol": 218.5, "entropy_at_298_K_J_per_mol_K": 688, "strongest_harmonic_infrared_bands_[cm⁻¹,km/mol]": [[439, 168], [2346, 4034], [2354, 2080], [2372, 2700], [2410, 216]], "atoms_Å": "Ga 0.000 0.000 0.000; O 2.862 2.732 -0.053; C 2.239 1.751 -0.086; N 1.663 0.696 -0.135; O -3.780 1.009 0.613; C -2.627 0.998 0.459; N -1.436 1.061 0.308; O -0.458 -1.067 -3.795; C -0.392 -1.194 -2.653; N -0.324 -1.327 -1.443; Ga -0.377 -2.941 -0.297; O 1.765 -6.223 -0.971; C 1.384 -5.140 -0.787; N 1.062 -3.996 -0.603; O -3.455 -5.457 -0.184; C -2.751 -4.532 -0.172; N -2.082 -3.533 -0.146; O 0.494 -1.925 3.437; C 0.261 -1.782 2.320; N 0.010 -1.629 1.137"}}, {"species": "Ga(NCO)3", "name": "tris(isocyanato)gallium", "formula": "C3GaN3O3", "spin": "singlet", "starts_relaxed": {"by the learned potential": 32, "by DFT, until clearly higher": 2}, "in_PBE0-D3(BJ)": {"bonds_to_the_centre": [{"ligand": "NCO", "count": 3, "distances_Å": {"Ga–N": 1.798}, "bond_order": 0.83, "relaxed_force_constant_N_per_m": 341, "ligand's_intrinsic_charge_e": -0.41}], "angles_degrees": {"N–Ga–N": [120]}, "centre's_charge_e": {"intrinsic": 1.23, "Bader": 1.86}, "dipole_moment_D": 0.0, "highest_filled_level_eV": -9.2, "orbital_gap_eV": 7.38, "zero_point_energy_kJ_per_mol": 107.1, "entropy_at_298_K_J_per_mol_K": 432, "strongest_harmonic_infrared_bands_[cm⁻¹,km/mol]": [[198, 63], [542, 178], [689, 135], [1454, 127], [2347, 4729]], "atoms_Å": "Ga 0.000 0.000 0.000; O -2.681 0.262 -2.866; C -1.860 0.472 -2.072; N -1.009 0.772 -1.273; O 1.978 3.202 1.141; C 1.557 2.127 1.011; N 1.174 0.987 0.939; O 0.701 -3.462 1.728; C 0.302 -2.599 1.062; N -0.165 -1.760 0.334"}}], "notes_on_the_results": {"remarks": ["The dimer is bridged by 2 NCO."]}, "run_times": ["search over shapes, conformers and spins, with the learned potential OrbMol-v2, 2 runs (10 to 20 atoms): 57 to 428 s each on 4 vCPUs (AMD EPYC).", "PBE0-D3(BJ) relaxations and vibrations, in the DFT code (20 atoms): 1,421 s on 16 vCPUs (AMD EPYC).", "single points in four functionals, with PBE0's charges and bond orders, in the DFT code (20 atoms): 146 s on 16 vCPUs (AMD EPYC).", "PBE0-D3(BJ) relaxations and vibrations, in the DFT code (10 atoms): 352 s on 8 vCPUs (AMD EPYC).", "single points in four functionals, with PBE0's charges and bond orders, in the DFT code (10 atoms): 103 s on 8 vCPUs (AMD EPYC).", "CCSD(T) in a triple-zeta basis, and MP2 in a quadruple-zeta one, in the DFT code (20 atoms): 53 s on one H200.", "CCSD(T) in a triple-zeta basis, and MP2 in a quadruple-zeta one, in the DFT code (10 atoms): 161 s on 16 vCPUs (AMD EPYC)."]}